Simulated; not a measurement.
{"formula": "ScAlO3", "space_group": "Pnma", "property": "the elastic constants, and the bulk, shear and Young's moduli, in a hybrid", "method": {"name": "small strains in a hybrid, starting from the crystal as relaxed in HSEsol", "program": "dft", "run_in": "HSEsol", "as_run": ["The DFT code strained the relaxed crystal in HSEsol. Its stresses are corrected for a coarse k-mesh by runs of r²SCAN."], "in_general": "The crystal is strained slightly along each independent direction, in the hybrid that relaxed it and its own magnetic order. Each cell's atoms are relaxed on a coarse k-mesh, and r²SCAN's change of stress on a fine one corrects for that, except in a magnetic or correlated insulator, or where a strain nearly closes r²SCAN's gap. The moduli are Hill's means at 0 K. The DFT code relaxes the crystal and each strained cell's atoms, and gives the stresses. Our own scripts combine them and fit the constants."}, "notes": ["The DFT code strained the relaxed crystal in HSEsol. Its stresses are corrected for a coarse k-mesh by runs of r²SCAN."], "structure": {"cell": {"a": 5.185, "b": 7.15, "c": 4.89}, "sites": [["Sc", "4c", 0.0706, 0.25, 0.4778], ["Al", "4a", 0, 0, 0], ["O", "4c", 0.4548, 0.25, 0.6216], ["O", "8d", 0.1944, 0.5622, 0.691]], "relaxed_in": "HSEsol", "starting_structure": "a measured one from the Crystallography Open Database"}, "values": {"bulk_modulus_in_GPa": 239, "shear_modulus_in_GPa": 137, "Young's_modulus_in_GPa": 345}, "notes_on_the_results": {"notes": ["Elastic constants in GPa (atoms relaxed under strains of about 1%, x along a and y in the plane of a and b): C₁₁ = 485, C₁₂ = 167, C₁₃ = 149, C₂₂ = 339, C₂₃ = 146, C₃₃ = 429, C₄₄ = 129, C₅₅ = 128, C₆₆ = 175.", "A polycrystal, by Hill's mean: bulk modulus 239 GPa, shear modulus 137 GPa, Young's modulus 345 GPa, Poisson's ratio 0.26.", "Held at the hybrid's lattice and not its own, and with its atoms relaxed, r²SCAN gives a bulk modulus of 252 GPa and a shear modulus of 141 GPa."]}, "run_times": {"this_calculation": ["r²SCAN relaxation in a fixed cell for the elastic constants, 7 runs (20 atoms, 96 k-points, 5 steps): 12 to 30 s each on 16 vCPUs, summing to 2.7 min.", "HSEsol relaxation in a fixed cell for the elastic constants, 6 runs (20 atoms, 24 k-points): from 66 s (3 steps) to 3.9 min (4 steps) on 16 vCPUs, summing to 12 min.", "r²SCAN single point for the elastic constants, 12 runs (20 atoms): from 3 s (24 k-points) to 12 s (96 k-points) on 4 vCPUs, summing to 84 s.", "Together these used 3.9 vCPU-hours."]}}